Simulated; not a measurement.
{"formula": "NaAg3F6", "space_group": "Amm2", "property": "band gap", "method": {"name": "HSE06, without phonons or spin–orbit coupling", "program": "dft", "known_error": "We have no test on such magnets, and in our tests on 44 magnetic insulators of 3d metals HSE06 missed the measured gap by 0.7 eV on average."}, "notes": ["Whether the gap is direct is judged in the zone of the magnetic cell, which is twice as large as the crystal's primitive cell and folds its bands.", "The remaining notes are on the crystal's structure and ground state.", "r²SCAN can choose the wrong magnetic order, or give one to a crystal that really has none."], "structure": {"cell": {"a": 3.703, "b": 7.462, "c": 11.198}, "sites": [["Na", "2a", 0, 0, 0], ["Ag", "2a", 0, 0, 0.491], ["Ag", "4e", 0.5, 0.2403, 0.7435], ["F", "2b", 0.5, 0, 0.1563], ["F", "2b", 0.5, 0, 0.8579], ["F", "4d", 0, 0.2, 0.3661], ["F", "4d", 0, 0.2049, 0.6143]], "relaxed_in": "r²SCAN", "starting_structure": "a calculated one from the Alexandria database"}, "values": {"band_gap_eV": 0.54, "gap_type": "indirect", "least_direct_gap_eV": 0.77, "sizes_of_the_largest_moments_within_atomic_spheres_μB": {"Ag": 0.56, "F": 0.17}}, "ground_state": {"method": "r²SCAN", "program": "dft", "energy_above_hull_meV_per_atom": 44, "band_gap_eV": 0.21, "magnetic_order": "antiferromagnetic"}, "notes_on_the_results": {"notes": ["The remaining notes are on the crystal's structure and ground state.", "The crystal's relaxation began in space group Cmmm with 10 atoms in the primitive cell, and didn't keep that symmetry."]}, "run_times": {"this_property": ["HSE06 single point with band energies, 3 runs (20 atoms, 30 k-points, spin-polarised): from 67 s (bands at 7 k-points) to 3.3 min (bands at 5 k-points) on 16 vCPUs (Intel Xeon), summing to 6.0 min.", "PBEsol+U single point, 2 runs (20 atoms, 8 k-points, spin-polarised): 10 to 11 s each on 4 vCPUs (Intel Xeon).", "PBEsol+U search for the lowest filling of the orbitals (20 atoms, 8 k-points, spin-polarised, light settings): 19 s on 4 vCPUs (Intel Xeon).", "Together these used 99 vCPU-minutes."]}}